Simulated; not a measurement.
{"what": "Modifying a surface, as before an etch: added H, on bare Al(110)", "coverage": "8 H atoms in the cell, which is 8.9 per nm², or 1 for each (1×1) cell of the unreconstructed face", "series": "The coverage changes, through 1, 2, 4, 6, 8, 12, 16 and 24 in the cell.", "method": "Plane-wave PAW DFT in our DFT code, with a smooth cutoff centred on 570 eV, a shifted 3×4 mesh, a dipole correction, and Gaussian smearing of 0.2 eV, extrapolated to zero. Slabs and gases were relaxed in r²SCAN+rVV10. RPBE and rev-vdW-DF2 are single points on the r²SCAN+rVV10 structures and lattice, and of those only rev-vdW-DF2 has dispersion. The cell keeps the untreated lattice, so a modified layer can be strained. Energies have no zero-point, thermal or spin–orbit terms, and none is a barrier. Each slab's energy had a search for lower electronic states, spin-polarised ones included. Each gas is the lowest of a few shapes, in each functional's own lowest spin, which needn't be the measured ground state.", "starting_surface": "Al₆₄, over 90.0 Å². The slab was cut from the bulk crystal, with 8 atomic layers. The lowest 3 are held at the bulk's places.", "search": "Basin hopping with short anneals, on the learned potentials PET-MAD-XS and PET-MAD-S (1.6), which have no spin, tried 12,559 structures, with the added atoms on the surface, in its bonds and beneath it. From the lowest, 400 more were tried on another learned potential. The lowest structures with other added elements were also tried here, first on a learned potential. The surface's own atoms could move, but none was added or lost. A structure didn't count if a molecule had come off (but for a hydride that hydrogen bonds hold), if two like added atoms had bonded, if one lay among the held atoms, or if it stood over 6 Å above the starting top. DFT calculated 20 of them and relaxed 13, with PET-MAD-S choosing the optimiser's steps. DFT ranked them without spin, apart from the few that had a search for lower states. The lowest in this cell needn't be the real surface's form, nor one that it can reach.", "known_errors": "This kind's check against measurements passed for structures, and missed for energies and levels. In r²SCAN+rVV10, 25 bond lengths of adatoms on metals, Si and Ge were off by a mean 1.3% (0.03 Å), and the commonest site was right in all 30 layers, though for I on Ni(100) the lowest structure was a rebuilt one, and not the measured overlayer. It overbound H, O, Cl and I on metals by a mean 12% of the bond to the free atom (0.41 eV in 14 cases, against a mark of 8%), and by 28% in the four with a halogen. On those 14, rev-vdW-DF2 erred by 12% and RPBE by 5%. They take the lowest calculated coverage, which can be below the measured one. In r²SCAN+rVV10, eight changes of a work function, ionisation energy or electron affinity were off by a mean 38% (0.51 eV, against a mark of 25%), and 11 of 12 measured signs were right. The largest error was 87% (2.6 eV), for O on diamond, where the search found a rebuilt layer that the real surface needn't have. Against nine measured enthalpies of reactions among main-group gases, the bare electronic energies were off by a mean 2% (0.16 eV) in r²SCAN+rVV10, 8% in RPBE, 5% in rev-vdW-DF2 and 2% in HSE06. Against four of tungsten's fluorides, which also lack spin–orbit coupling, r²SCAN+rVV10 overbound by a mean 7% (0.9 eV). Removal energies haven't been checked against measurements, and aren't etch rates. They can jump by several eV between coverages, with how well the hole heals. Of about 1,600 whose remaining atoms another calculation also reached, a fifth were over 10% lower with the rest in its lowest known form. RPBE's removal energies can be far below the others'. In one test each on Si, TiN and HfO₂, relaxing the slabs in RPBE at its own volume raised them by 1, 5 and 19% (up to 0.65 eV), which closed under a fifth of that difference. A second search, twice as hard and from another seed, ended over 0.05 eV a cell above or below the first in 3 of 78 plain overlayers, and in 33 of 76 rebuilt layers. Those 33 differed by a median 3% of the mean reaction energy (0.04 eV), and four by over 10%. On the same structures and one k-point, VASP differed from our DFT code by a mean 0.7% in both 173 reaction energies (0.01 eV) and 100 removal energies (0.03 eV). Lower structures can still have been missed. A rebuilt layer's shift of levels depends on the structure that its search ended in, which all the methods share. In 76 such layers a second search moved it by a mean 22% (0.24 eV) in r²SCAN+rVV10, and by up to 2 eV, with a change of sign. It moved 78 plain overlayers' shifts by a mean 4%, and seven of those by 0.05 to 0.5 eV.", "lowest_structure_in_r²SCAN+rVV10": "Back bonds broken in the cell: 6. Added atoms that lie beneath a neighbour: 0. Atoms other than H, N, O, S and halogens that lie over 1.2 Å from the starting places that they best match: 1 Al (up to 5.1 Å; 1 lifted by over 1.5 Å, and at most 1.8). New bonds among the surface's own atoms: 3 Al–Al.", "reaction_energies_eV (negative is downhill)": [{"reaction": "1/2 H₂(g) → H(surface)", "mean_from_the_starting_surface": {"r²SCAN+rVV10": -0.03, "RPBE": 0.11, "rev-vdW-DF2": 0.01}, "methods_on_its_sign": "too near zero to tell", "mean_from_6_to_8_in_the_cell": {"r²SCAN+rVV10": -0.01, "RPBE": 0.15, "rev-vdW-DF2": 0.05}}, {"reaction": "H(g) → H(surface)", "mean_from_the_starting_surface": {"r²SCAN+rVV10": -2.36, "RPBE": -2.18, "rev-vdW-DF2": -2.42}, "methods_on_its_sign": "they agree"}], "taking_off_an_atom": {"about": "The energy to take one atom of the surface into the gas, alone or with ligands from within 5 Å. PET-MAD-S ranked up to 12 unlike atoms that have enough within that reach, mostly with only their own and the nearest others, and DFT relaxed what the easiest of those left behind. That had no further search, so each value is an upper bound on its reaction's energy in this cell. A lone atom was taken from a modified site. Bonds and moves are net changes, since a like atom can drop into the hole. Only these products were tried.", "from_this_surface": [{"leaves_as": "AlH(g)", "its_unpaired_electrons_in_r²SCAN+rVV10": 0, "energy_eV": {"r²SCAN+rVV10": 3.2, "RPBE": 2.42, "rev-vdW-DF2": 2.68}, "methods_on_the_sign": "they agree", "bonds_cut": {"Al–Al": 6}, "its_ligands": "It had 1 of its 1 ligand already.", "atoms_tried": 12, "largest_move_of_the_rest_Å": 0.09}, {"leaves_as": "AlH₃(g)", "its_unpaired_electrons_in_r²SCAN+rVV10": 0, "energy_eV": {"r²SCAN+rVV10": 1.67, "RPBE": 0.93, "rev-vdW-DF2": 1.4}, "methods_on_the_sign": "they agree", "bonds_cut": {"Al–Al": 6, "Al–H": 5}, "its_ligands": "It had 1 of its 3 ligands, and took 2 from other atoms.", "atoms_tried": 12, "largest_move_of_the_rest_Å": 0.79}], "from_the_starting_surface": [{"leaves_as": "Al(g)", "its_unpaired_electrons_in_r²SCAN+rVV10": 1, "energy_eV": {"r²SCAN+rVV10": 3.92, "RPBE": 3.27, "rev-vdW-DF2": 3.48}, "methods_on_the_sign": "they agree", "bonds_cut": {"Al–Al": 7}, "atoms_tried": 3, "largest_move_of_the_rest_Å": 0.09}]}, "the_modified_layer": {"about": "All in r²SCAN+rVV10, as means over each group. For the surface's own atoms, two numbers are the values before and after the modification. Bonds are judged by distance. A back bond joins two of the starting surface's atoms, other than H and terminal groups, and counts as broken once it's 25% longer or another atom has gone into it. ICOHP (more negative for a stronger covalent bond, and not a bond energy) and the bond order ICOBI come from our DFT code's own, still provisional projection, and compare only between bonds of the same elements. Bader's charges are left out where their basins are in doubt. Löwdin's depend on the projection, and show only trends.", "added_atoms": [{"atoms": "5 H, bonded to 2 Al", "height_over_those_Å": 0.7, "Bader_charge_e": -0.85, "Löwdin_charge_e": -0.16, "H–Al": {"length_Å": 1.744, "range_Å": [1.69, 1.81], "ICOHP_eV": -3.22, "ICOBI": 0.41}}, {"atoms": "2 H, bonded to 1 Al", "height_over_those_Å": 1.54, "Bader_charge_e": -0.7, "Löwdin_charge_e": -0.14, "H–Al": {"length_Å": 1.589, "ICOHP_eV": -5.63, "ICOBI": 0.86}}, {"atoms": "1 H, bonded to 3 Al", "height_over_those_Å": 0.74, "Bader_charge_e": -0.94, "Löwdin_charge_e": -0.15, "H–Al": {"length_Å": 1.891, "range_Å": [1.81, 2.01], "ICOHP_eV": -2.07, "ICOBI": 0.25}}], "lowest_and_highest_added_atom_over_the_starting_top_Å": [0.33, 3.42], "mean_distance_to_the_nearest_like_added_atom_Å": {"H": 2.62}, "the_surface's_atoms": [{"atoms": "5 Al, bonded to 1 H of the added atoms", "rise_Å": 0.03, "Bader_charge_e": [-0.01, 0.5], "change_of_Löwdin_charge_e": 0.1, "back_bonds_an_atom": {"before": 8.6, "kept": 8.2, "broken": 0.4, "new": {"Al": 0.4}}, "kept_back_bonds": {"to": "Al", "length_Å": [2.803, 2.838], "ICOHP_eV": [-1.98, -1.86], "ICOBI": [0.312, 0.283]}}, {"atoms": "1 Al, bonded to 2 H of the added atoms", "rise_Å": -0.01, "Bader_charge_e": [-0.07, 0.79], "change_of_Löwdin_charge_e": 0.2, "back_bonds_an_atom": {"before": 7.0, "kept": 7.0, "new": {"Al": 1.0}}, "kept_back_bonds": {"to": "Al", "length_Å": [2.79, 2.815], "ICOHP_eV": [-2.21, -1.83], "ICOBI": [0.37, 0.279]}}, {"atoms": "1 Al, bonded to 3 H of the added atoms", "rise_Å": 0.03, "Bader_charge_e": [-0.07, 1.39], "change_of_Löwdin_charge_e": 0.34, "back_bonds_an_atom": {"before": 7.0, "kept": 7.0}, "kept_back_bonds": {"to": "Al", "length_Å": [2.789, 2.856], "ICOHP_eV": [-2.21, -1.51], "ICOBI": [0.37, 0.23]}}, {"atoms": "1 lifted Al, bonded to 5 H of the added atoms", "rise_Å": 1.84, "Bader_charge_e": [-0.07, 2.27], "change_of_Löwdin_charge_e": 0.61, "back_bonds_an_atom": {"before": 7.0, "kept": 1.0, "broken": 6.0, "new": {"Al": 3.0}}, "kept_back_bonds": {"to": "Al", "length_Å": [2.821, 2.981], "ICOHP_eV": [-2.68, -0.82], "ICOBI": [0.471, 0.158]}}], "broken_back_bonds_in_the_cell": 6}, "levels_eV": {"work_function_before_and_after": {"r²SCAN+rVV10": [4.18, 4.72], "RPBE": [4.03, 4.58], "rev-vdW-DF2": [4.26, 4.78]}, "its_change": {"r²SCAN+rVV10": 0.54, "RPBE": 0.55, "rev-vdW-DF2": 0.52}}, "other_structures": {"others_that_r²SCAN+rVV10_relaxed_to_within_0.01_to_0.2_eV_a_cell": 8, "some_with_other_sites_or_bonds (which needn't be the next lowest)": [{"r²SCAN+rVV10_energy_above_this_one_eV_a_cell": 0.22, "added_atoms": "4 H bonded to 1 Al; 4 H bonded to 2 Al. Broken bonds of the surface's own: 6. New ones: 4."}, {"r²SCAN+rVV10_energy_above_this_one_eV_a_cell": 0.74, "added_atoms": "8 H bonded to 1 Al. Broken bonds of the surface's own: 0."}]}, "structure": {"about": "Relaxed in r²SCAN+rVV10, in Cartesian Å, and without its 40 deepest atoms.", "cell": [[11.281, 0.0, 0.0], [0.0, 7.977, 0.0], [0.0, 0.0, 29.0]], "added": ["H 9.89 5.90 15.24", "H 8.58 7.10 13.39", "H 11.09 4.63 13.38", "H 11.10 7.19 13.38", "H 8.68 4.63 13.37", "H 3.37 7.92 13.29", "H 7.22 0.99 12.16", "H 9.82 0.88 12.15"], "others": ["Al 9.88 5.91 13.66", "Al 8.40 7.77 11.85", "Al 0.11 4.06 11.81", "Al 0.04 7.82 11.81", "Al 8.35 4.10 11.80", "Al 2.81 7.95 11.79", "Al 2.87 3.97 11.76", "Al 5.59 4.00 11.76", "Al 7.03 1.94 10.63", "Al 9.87 2.10 10.56", "Al 1.39 1.97 10.56", "Al 4.24 1.99 10.44", "Al 9.90 5.94 10.43", "Al 1.48 5.96 10.42", "Al 6.98 5.98 10.41", "Al 4.25 5.98 10.40", "Al 5.64 0.02 9.07", "Al 8.45 0.06 9.07", "Al 11.25 0.03 9.03", "Al 2.83 3.97 9.02", "Al 2.84 0.01 9.00", "Al 0.02 3.99 8.98", "Al 8.42 4.00 8.98", "Al 5.65 3.97 8.97"]}, "run_times": ["r²SCAN+rVV10 relaxation of the starting surface in our DFT code, with other functionals' single points (64 atoms): 290 s on 16 vCPUs (AMD EPYC).", "r²SCAN+rVV10 relaxations of a gas in our DFT code, with other functionals' single points, 5 runs (1 to 4 atoms): 29 to 1,196 s each on 8 vCPUs (AMD EPYC, AMD EPYC 9755).", "relaxations with the treatment undone, on the learned potential PET-MAD-S (1.6): 22 s on 32 vCPUs (AMD EPYC).", "r²SCAN+rVV10 relaxations of the surfaces that products leave behind, in our DFT code, with other functionals' single points, 2 runs (63 to 70 atoms): 468 to 539 s each on 32 vCPUs (AMD EPYC).", "basin hopping on the learned potentials PET-MAD-XS and PET-MAD-S (1.6), 2 runs (72 atoms): 1,102 to 1,325 s each on 16 vCPUs (AMD EPYC).", "random changes to structures, with no calculation, 2 runs: 6 s each on 4 vCPUs (AMD EPYC, Intel Xeon).", "relaxations with a learned potential, and not DFT, 3 runs (72 atoms): 1 to 27 s each on one shared H100.", "r²SCAN+rVV10 relaxations of a coverage's candidates in our DFT code, with other functionals' single points (72 atoms): 5,703 s on 32 vCPUs (Intel Xeon).", "a look for atoms to remove, on the learned potential PET-MAD-S (1.6): 30 s on 32 vCPUs (AMD EPYC 9755)."]}